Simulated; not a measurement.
{"formula": "Ba2Rh4InSn3", "space_group": "P-4m2", "property": "plasma frequency and Fermi velocity", "method": {"name": "r²SCAN", "program": "The DFT code and BoltzTraP2 26.3.1", "known_error": "In our tests on 28 metals, its plasma frequencies missed the measured ones by 13% in the median and were mostly too high, most of all in the magnets Fe and FeSn, at 1.7 and 2.6 times the measured."}, "notes": ["BoltzTraP2 interpolated the bands from 228 irreducible k-points. The sums over the Fermi surface are at 300 K, without spin–orbit coupling. The plasma frequency is Drude's, unscreened. All electrons are taken to have one mean free path λ, which isn't calculated. Correlations that make electrons heavier are left out."], "values": {"plasma_frequency_eV": 3.45, "rms_fermi_velocity_1e5_m_per_s": 4.53, "resistivity_times_mean_free_path_1e-16_ohm_m2": 19.7, "lowest_plasma_frequency_eV": 2.72, "highest_plasma_frequency_eV": 3.76, "resistivity_times_mean_free_path_along_best_axis_1e-16_ohm_m2": 16.0, "resistivity_times_mean_free_path_along_worst_axis_1e-16_ohm_m2": 37.0}, "structure": {"cell": {"a": 4.609, "c": 10.967}, "sites": [["Ba", "2g", 0, 0.5, 0.2459], ["Rh", "1a", 0, 0, 0], ["Rh", "1b", 0.5, 0.5, 0], ["Rh", "2g", 0, 0.5, 0.6299], ["In", "1c", 0.5, 0.5, 0.5], ["Sn", "1d", 0, 0, 0.5], ["Sn", "2g", 0, 0.5, 0.8787]], "relaxed_in": "r²SCAN", "starting_structure": "a calculated one from the Alexandria database"}, "ground_state": {"method": "r²SCAN", "program": "dft", "energy_above_hull_meV_per_atom": 12, "magnetic_order": "none"}, "notes_on_the_results": {"notes": ["The plasma frequency is 3.76 eV in the ab plane and 2.72 along c, with a root mean square of 3.45. On their own k-mesh, these sums have 0.52 states per eV and atom at the Fermi level.", "The resistivity times λ is 16.0 × 10⁻¹⁶ Ω m² in the ab plane and 37.0 along c, with a harmonic mean of 19.7."]}, "run_times": {"this_property": ["r²SCAN single point with band energies (10 atoms, 196 k-points, bands at 40 k-points): 44 s on 4 vCPUs (AMD EPYC).", "r²SCAN single point with band energies, 4 runs (10 atoms, 196 k-points): from 21 s (bands at 98 k-points) to 45 s (bands at 320 k-points) on 16 vCPUs (AMD EPYC), summing to 2.1 min.", "BoltzTraP2, band interpolation and Boltzmann transport, 3 runs (10 atoms, 10 bands): from 3 s (40 irreducible k-points) to 4 s (228 irreducible k-points) on 4 vCPUs (AMD EPYC), summing to 10 s.", "Together these used 37 vCPU-minutes."]}}